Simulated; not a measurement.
{"material": "amorphous La₀.₇Si₀.₃O₁.₆₅ on monolayer MoS₂", "family": "amorphous insulators on monolayer channels", "design": {"channel": "MoS2", "host": "La", "guest": "Si", "share": 0.3, "nitrogen": 0}, "what": "one cell of amorphous La₀.₇Si₀.₃O₁.₆₅", "formula": "La26O61Si11", "method": "Quenched from the melt with the learned potential PET-MAD, which also gave the vibrations, and relaxed with its cell in r²SCAN (our DFT code). The gap with vibrations is from one snapshot, so its difference from the gap at rest is noisy. A gap is at Γ. It passes over one filled level for every 20 anions, and up to as many empty ones that are spread over fewer than ten atoms. The optical permittivity is from r²SCAN in VASP.", "check_against_measurements": {"summary": "This method failed its check, against 20 barriers for holes by photoemission on MoS₂ and WS₂ of one or more layers. A change of insulator was 1.31 eV off (root mean square), where 0.5 was allowed and predicting no change gives 1.28. The values were 1.0 eV off, and the worst, one each of TiO₂ and ZnO, 2.5 eV. Three changes of channel on silica were 0.95 eV off, against 0.57. Six conduction edges by internal photoemission were from 0.4 eV too low to 1.4 eV too high. These figures are from before hydrogen was tethered to the anions in the melt. The channel's gap, which the barrier for electrons subtracts, is unchecked, as are the density, the permittivity and the bonds.", "properties": {}}, "caveats": ["By our own rule, a cell is partly crystallised if its cations' strongest Bragg peak is over half a perfect crystal's. Glassy ones have 0.15 to 0.4 of it, and some lie between.", "The hybrid's gaps of these glasses can miss those of real films by about 2 eV either way. Silica's is 9.9 eV against a measured 8.9 (Afanas'ev and Stesmans, 2000)."], "quench_ps": 14.7, "partly_crystallised": false, "density_g_cm3": 5.3, "optical_permittivity_zz": 3.61, "gap_ev": {"r2scan": 4.364, "hse06": 5.44, "dielectric_dependent_pbe0": 6.426, "dielectric_dependent_pbe0_with_vibrations": 5.836}, "cations": {"La": {"anions_around": 7.115, "median_bond_angstrom": 2.534}, "Si": {"anions_around": 4.0, "median_bond_angstrom": 1.631}}, "largest_force_left_ev_angstrom": 0.035, "structure_from_learned_potential": {"lattice_angstrom": [[11.534, 0.0, 0.0], [0.0, 11.534, 0.0], [0.0, 0.0, 11.534]], "sites_fractional": [["La", 0.6461, 0.68, 0.3893], ["La", 0.3081, 0.7887, 0.2208], ["La", 0.8021, 0.574, 0.1221], ["Si", 0.3139, 0.9107, 0.8933], ["Si", 0.969, 0.3307, 0.287], ["O", 0.2656, 0.9237, 0.5942], ["O", 0.6348, 0.9359, 0.0575], ["La", 0.8016, 0.0699, 0.8731], ["O", 0.0047, 0.5759, 0.0439], ["O", 0.8616, 0.8903, 0.5741], ["O", 0.4946, 0.7598, 0.0913], ["O", 0.281, 0.6235, 0.1155], ["O", 0.9104, 0.2519, 0.6691], ["La", 0.536, 0.0248, 0.3939], ["O", 0.1287, 0.6403, 0.379], ["O", 0.0801, 0.8348, 0.2025], ["O", 0.421, 0.2932, 0.7229], ["O", 0.9258, 0.2458, 0.9733], ["Si", 0.5477, 0.8742, 0.1523], ["O", 0.4919, 0.0936, 0.5769], ["Si", 0.3031, 0.3457, 0.0542], ["O", 0.4525, 0.6667, 0.306], ["La", 0.9514, 0.7597, 0.3988], ["O", 0.7428, 0.141, 0.0759], ["La", 0.2843, 0.236, 0.3168], ["O", 0.0764, 0.1091, 0.598], ["La", 0.0826, 0.9137, 0.689], ["La", 0.589, 0.4027, 0.8955], ["O", 0.4444, 0.964, 0.1857], ["O", 0.6543, 0.51, 0.2712], ["O", 0.4021, 0.4185, 0.9828], ["O", 0.6166, 0.57, 0.0038], ["O", 0.0914, 0.497, 0.5595], ["O", 0.7299, 0.0845, 0.3422], ["O", 0.9614, 0.9836, 0.3283], ["Si", 0.8265, 0.255, 0.0718], ["La", 0.8019, 0.9661, 0.1908], ["O", 0.1289, 0.2711, 0.7598], ["O", 0.7462, 0.3691, 0.062], ["O", 0.1502, 0.061, 0.2004], ["La", 0.8635, 0.6965, 0.7079], ["O", 0.4274, 0.9846, 0.9279], ["O", 0.9443, 0.2888, 0.4164], ["O", 0.7384, 0.0648, 0.6415], ["La", 0.3165, 0.6308, 0.9138], ["La", 0.3101, 0.1473, 0.64], ["La", 0.63, 0.762, 0.9194], ["La", 0.8742, 0.1141, 0.4867], ["O", 0.0083, 0.7902, 0.8153], ["O", 0.6287, 0.8686, 0.5528], ["La", 0.0093, 0.7874, 0.0078], ["O", 0.7374, 0.8859, 0.7693], ["O", 0.8858, 0.2487, 0.2027], ["O", 0.6463, 0.4401, 0.6963], ["O", 0.2487, 0.8356, 0.9955], ["O", 0.8974, 0.5099, 0.7484], ["La", 0.8782, 0.432, 0.5601], ["La", 0.4213, 0.7682, 0.6093], ["Si", 0.2786, 0.9428, 0.4568], ["O", 0.8205, 0.7331, 0.2559], ["O", 0.0606, 0.7285, 0.5769], ["O", 0.1622, 0.9105, 0.3852], ["O", 0.385, 0.8601, 0.4195], ["O", 0.6378, 0.1999, 0.8689], ["La", 0.6067, 0.2313, 0.6552], ["Si", 0.0287, 0.1873, 0.7068], ["La", 0.6775, 0.2967, 0.3034], ["Si", 0.0875, 0.9589, 0.2694], ["O", 0.103, 0.318, 0.2543], ["O", 0.2164, 0.9993, 0.8383], ["O", 0.3209, 0.206, 0.0519], ["O", 0.9291, 0.4635, 0.2653], ["O", 0.2737, 0.6359, 0.5669], ["O", 0.7184, 0.2906, 0.4915], ["O", 0.6234, 0.8618, 0.2703], ["O", 0.8271, 0.6311, 0.5075], ["O", 0.4583, 0.5597, 0.7609], ["La", 0.5094, 0.1181, 0.0433], ["La", 0.4792, 0.5411, 0.167], ["La", 0.2866, 0.4385, 0.6531], ["Si", 0.579, 0.5623, 0.6825], ["O", 0.3586, 0.8078, 0.8021], ["O", 0.6569, 0.6633, 0.7416], ["O", 0.2887, 0.2997, 0.5039], ["O", 0.9944, 0.0863, 0.8035], ["O", 0.9439, 0.9908, 0.0271], ["O", 0.3147, 0.0722, 0.4268], ["La", 0.1068, 0.12, 0.9942], ["La", 0.1294, 0.5166, 0.1959], ["O", 0.5063, 0.2031, 0.269], ["La", 0.0293, 0.4376, 0.8769], ["O", 0.8088, 0.7391, 0.9886], ["Si", 0.7325, 0.9234, 0.6314], ["Si", 0.1402, 0.623, 0.5212], ["O", 0.3211, 0.395, 0.188], ["O", 0.1922, 0.532, 0.8146], ["O", 0.1703, 0.3713, 0.0187], ["O", 0.5415, 0.6016, 0.5537]]}, "structure_after_r2scan": {"lattice_angstrom": [[11.386, -0.056, 0.076], [-0.056, 11.932, -0.074], [0.076, -0.074, 11.292]], "sites_fractional": [["La", 0.6466, 0.6735, 0.3958], ["La", 0.304, 0.7857, 0.2284], ["La", 0.8071, 0.5663, 0.123], ["Si", 0.2986, 0.9023, 0.9045], ["Si", 0.9755, 0.3205, 0.2745], ["O", 0.2691, 0.9368, 0.6081], ["O", 0.6334, 0.9363, 0.0456], ["La", 0.779, 0.0606, 0.8746], ["O", 0.0164, 0.5729, 0.0414], ["O", 0.8601, 0.8795, 0.5777], ["O", 0.4957, 0.7622, 0.0934], ["O", 0.2892, 0.6225, 0.1214], ["O", 0.9226, 0.2583, 0.6665], ["La", 0.5292, 0.0272, 0.3916], ["O", 0.1417, 0.6647, 0.3606], ["O", 0.0739, 0.8439, 0.2091], ["O", 0.429, 0.3123, 0.7063], ["O", 0.9241, 0.2384, 0.975], ["Si", 0.5481, 0.8781, 0.148], ["O", 0.4957, 0.1139, 0.5723], ["Si", 0.3141, 0.3439, 0.0667], ["O", 0.4593, 0.6703, 0.3163], ["La", 0.947, 0.765, 0.3979], ["O", 0.7263, 0.1483, 0.0783], ["La", 0.2581, 0.2289, 0.3133], ["O", 0.0815, 0.1082, 0.602], ["La", 0.0742, 0.9132, 0.6865], ["La", 0.6046, 0.4, 0.9012], ["O", 0.4418, 0.9618, 0.1871], ["O", 0.6496, 0.5053, 0.2786], ["O", 0.4516, 0.3536, 0.0234], ["O", 0.6224, 0.5663, 0.0134], ["O", 0.1148, 0.5068, 0.5206], ["O", 0.7208, 0.0958, 0.3471], ["O", 0.9488, 0.9834, 0.3367], ["Si", 0.8211, 0.2517, 0.0721], ["La", 0.7939, 0.984, 0.1926], ["O", 0.1241, 0.2401, 0.7944], ["O", 0.7514, 0.3683, 0.066], ["O", 0.1398, 0.0645, 0.2134], ["La", 0.8698, 0.6841, 0.7096], ["O", 0.3981, 0.9939, 0.9375], ["O", 0.997, 0.2719, 0.4044], ["O", 0.7391, 0.0597, 0.6374], ["La", 0.2952, 0.6276, 0.909], ["La", 0.3102, 0.1664, 0.6392], ["La", 0.63, 0.7506, 0.9208], ["La", 0.8768, 0.1269, 0.4843], ["O", 0.0166, 0.7808, 0.814], ["O", 0.6227, 0.871, 0.551], ["La", 0.0039, 0.7898, 0.0095], ["O", 0.7239, 0.8876, 0.7722], ["O", 0.8729, 0.2426, 0.2096], ["O", 0.6515, 0.4506, 0.7008], ["O", 0.2425, 0.8205, 0.0075], ["O", 0.9242, 0.5054, 0.7338], ["La", 0.9092, 0.4343, 0.5369], ["La", 0.4268, 0.7824, 0.6118], ["Si", 0.2732, 0.9521, 0.4666], ["O", 0.8164, 0.7141, 0.259], ["O", 0.0589, 0.7253, 0.57], ["O", 0.1502, 0.9197, 0.4022], ["O", 0.3774, 0.8695, 0.4228], ["O", 0.641, 0.2043, 0.8574], ["La", 0.6174, 0.2413, 0.6496], ["Si", 0.0239, 0.1771, 0.7146], ["La", 0.6648, 0.299, 0.2984], ["Si", 0.0797, 0.9623, 0.2806], ["O", 0.0935, 0.3138, 0.1956], ["O", 0.1858, 0.9749, 0.8581], ["O", 0.2863, 0.2096, 0.0678], ["O", 0.9305, 0.4492, 0.2818], ["O", 0.2806, 0.6594, 0.5568], ["O", 0.7462, 0.2986, 0.4803], ["O", 0.6284, 0.869, 0.2662], ["O", 0.8318, 0.6229, 0.5066], ["O", 0.4671, 0.5629, 0.7918], ["La", 0.4869, 0.1251, 0.0522], ["La", 0.4783, 0.5447, 0.1718], ["La", 0.3183, 0.4613, 0.618], ["Si", 0.5759, 0.5641, 0.6916], ["O", 0.3553, 0.8085, 0.8092], ["O", 0.654, 0.6738, 0.7258], ["O", 0.2825, 0.3039, 0.5001], ["O", 0.9705, 0.0741, 0.7962], ["O", 0.931, 0.9856, 0.0312], ["O", 0.3085, 0.0769, 0.4306], ["La", 0.0951, 0.113, 0.9943], ["La", 0.1344, 0.5157, 0.1955], ["O", 0.4946, 0.1954, 0.2628], ["La", 0.0464, 0.4265, 0.8667], ["O", 0.814, 0.7191, 0.9739], ["Si", 0.7308, 0.9215, 0.6312], ["Si", 0.1502, 0.6376, 0.5043], ["O", 0.3192, 0.396, 0.204], ["O", 0.1985, 0.5217, 0.7804], ["O", 0.2234, 0.4215, 0.9981], ["O", 0.5162, 0.5865, 0.5646]]}, "run_times": ["r²SCAN and HSE06 on the channel in our DFT code, 2 runs (3 to 12 atoms): 8 to 30 s each on 16 vCPUs (AMD EPYC, Intel Xeon).", "melt, quench and vibrations of the glass with PET-MAD, 6 runs (98 atoms): 1,743 to 2,119 s each on 4 vCPUs (AMD EPYC).", "r²SCAN relaxation of the glass in our DFT code, 6 runs (98 atoms): 202 to 848 s each on 16 vCPUs (AMD EPYC, Intel Xeon).", "levels of the glass in our DFT code, once with HSE06 and twice with dielectric-dependent PBE0, 6 runs (98 atoms): 207 to 514 s each on 16 vCPUs (AMD EPYC).", "melt and quench of the film with PET-MAD, 16 runs (118 atoms): 1,985 to 2,770 s each on 4 vCPUs (AMD EPYC).", "relaxation of the sheet on the film with PET-MAD and D3, 16 runs (154 atoms): 447 to 1,553 s each on 4 vCPUs (AMD EPYC).", "r²SCAN+rVV10 relaxation of the stack in our DFT code, 16 runs (154 atoms): 77 to 162 s each on 16 vCPUs (AMD EPYC, Intel Xeon)."]}